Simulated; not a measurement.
{"formula": "TlSCN", "space_group": "Pbcm", "property": "effective masses", "method": {"name": "r²SCAN without spin–orbit coupling or phonons, as the bare bands' conductivity masses, averaged over each edge's carriers at 300 K", "program": "The DFT code and BoltzTraP2 26.3.1", "known_error": "Without spin–orbit coupling, masses in compounds of Tl, Pb, Bi, Po or At can be far off, and in our tests on two lead chalcogenides were about four times the measured ones or more."}, "notes": ["A carrier's mass is the harmonic mean over directions.", "The distance to the next band is the least at one k-point, among the states within 0.1 eV of the edge.", "Spin–orbit coupling on its heavy atoms can change the masses markedly.", "Coordinates of k are in the reciprocal axes of the conventional cell.", "The remaining notes are on the crystal's structure and ground state.", "The gap in r²SCAN is typically 20 to 30% too narrow, by our tests.", "With spin–orbit coupling a gap in r²SCAN is usually too narrow, so it needn't be nearer the real one than the gap without."], "values": {"electron_mass_mₑ": 0.47, "electron_masses_by_direction_mₑ": {"along c": 0.32, "along b": 0.5, "along a": 0.77}, "electron_density_of_states_mass_mₑ": 0.78, "effective_density_of_conduction_states_at_300_K_per_cm3": 1.7e+19, "conduction_bottom_at": "near k = (0.5, 0.43, 0)", "distance_to_the_next_conduction_band_eV": 0.0, "hole_mass_mₑ": 0.72, "hole_masses_by_direction_mₑ": {"along b": 0.57, "along a": 0.75, "along c": 0.95}, "hole_density_of_states_mass_mₑ": 0.72, "effective_density_of_valence_states_at_300_K_per_cm3": 1.5e+19, "valence_top_at": "Γ", "distance_to_the_next_valence_band_eV": 0.64}, "structure": {"cell": {"a": 6.81, "b": 6.78, "c": 7.526}, "sites": [["Tl", "4c", 0.2083, 0.25, 0], ["C", "4d", 0.2382, 0.7193, 0.25], ["N", "4d", 0.118, 0.5937, 0.25], ["S", "4d", 0.4032, 0.8936, 0.25]], "relaxed_in": "r²SCAN", "starting_structure": "a calculated one from the Materials Cloud three-dimensional crystals database, as copied in the data set Massive Atomic Diversity"}, "ground_state": {"method": "r²SCAN", "program": "dft", "energy_above_hull_meV_per_atom": 165, "magnetic_order": "none"}, "run_times": {"this_property": ["r²SCAN single point with band energies, 6 runs (16 atoms, 36 k-points): from 6 s (bands at 36 k-points) to 16 s (bands at 320 k-points) on 16 vCPUs (AMD EPYC), summing to 71 s.", "r²SCAN single point with band energies (16 atoms, 36 k-points, bands at 1 k-point): 10 s on 4 vCPUs (AMD EPYC).", "BoltzTraP2, band interpolation and Boltzmann transport (16 atoms, 3 bands, 599 irreducible k-points): 11 s on 4 vCPUs (Intel Xeon).", "Together these used 20 vCPU-minutes."]}}